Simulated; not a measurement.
{"formula": "Ag2SbO4", "space_group": "P4_122", "property": "refractive index and optical absorption", "method": {"name": "r²SCAN by independent particles, moved to HSE06's gap, without excitons, local fields, phonons or spin–orbit coupling", "program": "dft", "known_error": "We have no test on magnets, and in our tests on 54 other crystals with direct gaps over 1.2 eV, it missed the refractive index measured below the gap by 3% on average."}, "notes": ["The onsets share the error of HSE06's gap. We have no test on such magnets, and in our tests on 44 magnetic insulators of 3d metals HSE06 missed the measured gap by 0.7 eV on average.", "The remaining notes are on the crystal's structure and ground state.", "r²SCAN can choose the wrong magnetic order, or give one to a crystal that really has none."], "caution": "Some of these results are doubtful; see the notes after them.", "values": {"refractive_index_at_long_wavelengths": 2.49, "electronic_permittivity": 6.25, "refractive_index_at_589_nm": 2.83, "refractive_index_at_589_nm_by_polarisation": {"across c": 2.16, "along c": 4.18}, "birefringence_at_long_wavelengths": 0.339, "birefringence_at_589_nm": 2.019, "abbe_number": null, "onset_of_direct_absorption_at_1_per_μm_eV": 1.36, "onset_above_band_gap_eV": 0.03, "onset_of_direct_absorption_at_10_per_μm_eV": 1.55, "direct_absorption_at_589_nm_per_μm": 29, "efficiency_of_an_ideal_solar_cell_0.5_μm_thick_by_direct_absorption_percent": 32.5}, "structure": {"cell": {"a": 6.739, "c": 8.661}, "sites": [["Ag", "4a", 0, 0.2683, 0], ["Ag", "4c", 0.2158, 0.2158, 0.375], ["Sb", "4b", 0.5, 0.2676, 0], ["O", "8d", 0.066, 0.2869, 0.7539], ["O", "8d", 0.2907, 0.487, 0.9798]], "relaxed_in": "r²SCAN", "starting_structure": "a calculated one from the Alexandria database"}, "ground_state": {"method": "r²SCAN", "program": "dft", "energy_above_hull_meV_per_atom": 78, "magnetic_order": "antiferromagnetic"}, "notes_on_the_results": {"notes": ["Every transition is moved up by 1.09 eV, which makes the least direct gap 1.35 eV, as in HSE06. That is also its band gap, to within 0.02 eV.", "The transition across r²SCAN's least direct gap is weak: its Kane energy 2|p|²/m is 0.01 eV, as a mean over polarisations (0.00 across c and 0.03 along c). The first transition at that point whose mean Kane energy is 1 eV or more lies 1.22 eV higher.", "Some polarisation reaches 1 per μm at 1.35 eV, and at 1.45 eV all of them do, a spread of 0.10 eV. By axis, it is first reached at 1.45 eV across c and 1.35 eV along c.", "Up to 8 eV, the mean ε₂, smoothed by 0.1 eV, has peaks of 6.7 at 2.1 eV, 3.5 at 2.9 eV and 3.4 at 4.1 eV.", "Light of 589 nm lies above the direct gap, so the index there is the real part of a complex one, which we haven't tested and which can change fast with the wavelength. The mean index doesn't rise from 656 nm to 486, where it is 2.87 and 1.90, so it has no Abbe number.", "The mean indices, the absorption, its onsets and the efficiency are from n and k averaged over the three principal polarisations, whose permittivities are the eigenvalues of the complex tensor. The electronic permittivity is the mean of those eigenvalues in the static limit, and so needn't be the mean index squared. At 589 nm the three polarisations have indices of 2.16, 2.16 and 4.18, and coefficients 4πk/λ of 18, 18 and 49 per μm. Where the polarisations differ much, a real film or powder can be far from their mean, depending on its grains' size and orientation.", "Sunlight (AM1.5G) offers 35.1 mA/cm² above the band gap of 1.33 eV, of which a film 500 nm thick on a mirror, with no reflection at its front, absorbs 34.0. With only the radiative loss of a perfect absorber with that gap, a film's efficiency would be 32.5%. That is as uncertain as the absorption near the edge.", "The shift exceeds the gap that it corrects, so the strength of the absorption near the edge is uncertain. Where that absorption is strong, the index is uncertain too, even at long wavelengths. In a magnet one shift for all transitions is crude, and those within an ion's own shell, which colour many such crystals, are missing. If p, d or f levels of Sb form a band edge, spin–orbit coupling mixes them, which can brighten a weak or forbidden transition, though not one that parity forbids, and can shrink the spread between polarisations.", "The remaining notes are on the crystal's structure and ground state.", "The ground state's band edges weren't searched for again with spin–orbit coupling, so its gap with that may be too wide.", "Without a U, the gap in r²SCAN of a compound with moments on an open d shell can be several times too narrow."]}, "run_times": {"this_property": ["HSE06 single point with band energies (56 atoms, 4 k-points, bands at 4 k-points, spin-polarised): 98 s on 32 vCPUs (Intel Xeon).", "r²SCAN single point with independent-particle optics (56 atoms, 108 k-points, 475 bands, k·p interpolation between the k-points, spin-polarised): 8.6 min on 16 vCPUs (Intel Xeon).", "r²SCAN single point with independent-particle optics (56 atoms, 108 k-points, 1 k-point for the optics, 64 empty bands, spin-polarised): 4.3 min on 16 vCPUs (Intel Xeon).", "Together these used 4.3 vCPU-hours."]}}